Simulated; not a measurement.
{"formula": "MgCdGe2P4", "space_group": "I-4", "property": "spin–orbit splittings at the band edges", "method": {"name": "r²SCAN with spin–orbit coupling", "program": "dft", "known_error": "In our tests on 11 semiconductors with no atom heavier than tellurium, r²SCAN's split-off energies were typically 5% under the measured ones (in Carrier and Wei, arXiv:cond-mat/0403409), while its gaps are usually too narrow, and its spin splittings have had only one test against measurement (Sakano et al., arXiv:1205.3005)."}, "notes": ["The bands, and so the gap, were made self-consistent with spin–orbit coupling, with no atom moved.", "Coordinates of k are in the reciprocal axes of the conventional cell.", "The remaining notes are on the crystal's structure and ground state.", "The gap in r²SCAN is typically 20 to 30% too narrow, by our tests."], "values": {"r²SCAN_gap_without_the_coupling_eV": 1.76, "r²SCAN_gap_with_the_coupling_eV": 1.75, "valence_top_at": "Γ", "conduction_bottom_at": "near k = (0.16, 0.01, 1)", "valence_spin_splitting_meV": 0, "valence_spin_splitting_coefficient_α_eV_Å": "under 0.05", "conduction_spin_splitting_meV": 8}, "structure": {"cell": {"a": 5.759, "c": 10.725}, "sites": [["Mg", "2a", 0, 0, 0], ["Cd", "2c", 0, 0.5, 0.25], ["Ge", "2b", 0, 0, 0.5], ["Ge", "2d", 0, 0.5, 0.75], ["P", "8g", 0.218, 0.253, 0.6233]], "relaxed_in": "r²SCAN", "starting_structure": "a calculated one from the Open Quantum Materials Database"}, "ground_state": {"method": "r²SCAN", "program": "dft", "energy_above_hull_meV_per_atom": 0, "magnetic_order": "none"}, "notes_on_the_results": {"notes": ["Without the coupling, the valence edge at Γ has three levels within 170 meV. With it, the second pair of levels there lies 149 meV lower than the first, and the third 210 meV lower. The closest fit to one threefold level has a split-off energy of 79 meV. That doesn't count as a value, since unrelated levels can fit an energy so far under their spread by chance.", "Without the coupling, the conduction edge isn't a threefold level that lies clear of the other bands, so it gets no split-off energy.", "Spins at the valence edge: the band's two branches lie within 1 meV of each other. Near Γ they have no splitting that is linear in k, or one with a coefficient under 0.05 eV Å.", "Spins at the conduction edge: the band's two branches lie 8.0 meV apart. The edge lies 0.176 Å⁻¹ from the zone-boundary point k = (0, 0, 1), where time reversal makes them meet, and 99 meV lower than the band there. That is more than the splitting, so the edge has been moved by something else, and no Rashba coefficient describes it."]}, "run_times": {"this_property": ["r²SCAN+SOC single point with band energies (8 atoms, 4×4×4 k-mesh, with a search for the band edges): 45 s on 16 vCPUs (AMD EPYC)."]}}